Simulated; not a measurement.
{"formula": "In12Ga4Ir2O15", "space_group": "Pnn2", "property": "refractive index and optical absorption", "method": {"name": "r²SCAN by independent particles, moved to HSE06's gap, without excitons, local fields, phonons or spin–orbit coupling", "program": "dft", "known_error": "In our tests on 54 crystals with direct gaps over 1.2 eV, it missed the refractive index measured below the gap by 3% on average, while Abbe numbers were about a quarter too high, and absorption near the edge was often only half the measured."}, "notes": ["If p, d or f levels of Ir form a band edge, spin–orbit coupling mixes them, which can shrink the spread between polarisations.", "The onsets share the error of HSE06's gap. We have no test on such crystals, and in our tests on nine compounds of Pd, Pt or Ir without moments, none an oxide, fluoride or chloride, HSE06 missed the measured gap by 0.3 eV on average, either way.", "The remaining notes are on the crystal's structure and ground state.", "The gap of an oxide of Zn, Cd, In or tetravalent Sn in r²SCAN is often half the real one."], "values": {"refractive_index_at_long_wavelengths": 2.5, "electronic_permittivity": 6.25, "refractive_index_at_589_nm": 2.76, "refractive_index_at_589_nm_by_polarisation": {"along a": 2.8, "along b": 2.87, "along c": 2.6}, "birefringence_at_long_wavelengths": 0.158, "birefringence_at_589_nm": 0.275, "abbe_number": null, "onset_of_direct_absorption_at_1_per_μm_eV": 2.52, "onset_above_band_gap_eV": 0.13, "onset_of_direct_absorption_at_10_per_μm_eV": 2.94, "direct_absorption_at_589_nm_per_μm": 0, "efficiency_of_an_ideal_solar_cell_0.5_μm_thick_by_direct_absorption_percent": 11.8}, "structure": {"cell": {"a": 6.834, "b": 19.623, "c": 7.488}, "sites": [["In", "2a", 0, 0, 0], ["In", "2b", 0, 0.5, 0.4584], ["In", "4c", 0.0248, 0.1341, 0.2451], ["In", "4c", 0.0246, 0.3783, 0.7654], ["In", "4c", 0.0363, 0.1264, 0.7491], ["In", "4c", 0.0424, 0.3684, 0.2227], ["In", "4c", 0.2329, 0.7569, 0.9957], ["Ga", "4c", 0.224, 0.751, 0.4931], ["Ga", "4c", 0.2434, 0.5142, 1.0191], ["Ir", "4c", 0.2315, 0.8922, 0.9971], ["O", "2a", 0, 0, 0.5779], ["O", "4c", 0.0042, 0.8108, 0.5001], ["O", "4c", 0.0421, 0.3011, 0.9892], ["O", "4c", 0.1126, 0.4349, 0.9991], ["O", "4c", 0.2037, 0.5647, 0.2314], ["O", "4c", 0.2222, 0.7046, 0.2784], ["O", "4c", 0.2295, 0.7049, 0.7072], ["O", "4c", 0.2451, 0.5716, 0.8237]], "relaxed_in": "r²SCAN", "starting_structure": "a calculated one from the Materials Project"}, "ground_state": {"method": "r²SCAN", "program": "dft", "energy_above_hull_meV_per_atom": 0, "magnetic_order": "none"}, "notes_on_the_results": {"notes": ["Every transition is moved up by 0.55 eV, which makes the least direct gap 2.41 eV, as in HSE06. The band gap in HSE06 is 2.39 eV, and without phonons nothing is absorbed between the two.", "The transition across r²SCAN's least direct gap, at Γ, is allowed: its Kane energy 2|p|²/m is 2.44 eV, as a mean over polarisations (0.00 along a, 7.3 along b and 0.00 along c).", "Some polarisation reaches 1 per μm at 2.43 eV, and at 2.71 eV all of them do, a spread of 0.27 eV. By axis, it is first reached at 2.71 eV along a, 2.43 eV along b and 2.62 eV along c.", "Up to 9 eV, the mean ε₂, smoothed by 0.1 eV, has a peak of 7.6 at 3.6 eV.", "The mean index rises by 0.3239 from 656 to 486 nm, for an Abbe number of 5.4, which doesn't count, since the crystal absorbs at or near those wavelengths.", "Sunlight (AM1.5G) offers 7.6 mA/cm² above the band gap of 2.39 eV, of which a film 500 nm thick on a mirror, with no reflection at its front, absorbs 6.1. With only the radiative loss of a perfect absorber with that gap, a film's efficiency would be 11.8%."]}, "run_times": {"this_property": ["HSE06 single point with band energies (66 atoms, 9 k-points, bands at 2 k-points): 69 s on 32 vCPUs (AMD EPYC).", "r²SCAN single point with independent-particle optics (66 atoms, 18 k-points, 560 bands, k·p interpolation between the k-points): 2.8 min on 16 vCPUs (AMD EPYC).", "r²SCAN single point with independent-particle optics (66 atoms, 18 k-points, 1 k-point for the optics, 115 empty bands): 83 s on 16 vCPUs (AMD EPYC).", "Together these used 1.7 vCPU-hours."]}}